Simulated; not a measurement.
{"formula": "Ca7NbSi4O17F", "space_group": "Pc", "property": "electronic permittivity and Born charges", "method": {"name": "HSE06 perturbation theory, with the ions held, on the structure from r²SCAN", "program": "dft", "known_error": "In our tests of HSE06 on 19 crystals without moments, the electronic permittivity was typically 2% from the measured one, and at worst 35% too low."}, "notes": ["The indices and the reflectance, at normal incidence, hold well below the gap and above the vibrations, and the polarisability is by Clausius and Mossotti's relation. A single permittivity is a mean over directions, and the single index and the reflectance follow from the mean electronic permittivity. The principal indices are listed lowest first, and the birefringence is their spread.", "Tensors have x along a and y in the plane of a and b, and a Born tensor is that of the atom at its site's listed position, with a row for each direction of the field. An element's sites are numbered in the structure's order.", "The structure's stability wasn't tested in HSE06.", "The remaining notes are on the crystal's structure and ground state.", "In a wide-gap oxide of Ti, V, Nb, Ta, Mo or W, the gap in r²SCAN is typically 0 to 15% below the measured edge of absorption, by our tests."], "values": {"electronic_permittivity": 2.87, "refractive_index": 1.69, "principal_refractive_indices": [1.686, 1.695, 1.703], "birefringence": 0.017, "reflectance_below_the_gap": 0.066, "electronic_polarisability_Å3_per_formula_unit": 36.0, "electronic_permittivity_tensor": [[2.9, 0, 0.01], [0, 2.84, 0], [0.01, 0, 2.87]], "born_charges_e": [{"site": "Ca1", "mean": 2.34, "tensor": [[2.21, -0.22, -0.26], [-0.16, 2.53, 0.14], [-0.23, 0.15, 2.28]]}, {"site": "Ca2", "mean": 2.4, "tensor": [[2.35, 0, 0.09], [0.01, 2.54, -0.09], [0.09, -0.08, 2.31]]}, {"site": "Ca3", "mean": 2.43, "tensor": [[2.32, -0.14, 0.15], [-0.03, 2.59, -0.13], [0.02, -0.19, 2.37]]}, {"site": "Ca4", "mean": 2.43, "tensor": [[2.84, -0.04, 0.02], [-0.02, 2.02, 0.09], [0.03, 0.09, 2.42]]}, {"site": "Ca5", "mean": 2.36, "tensor": [[2.39, 0.19, 0.27], [0.14, 2.49, 0.14], [0.25, 0.12, 2.19]]}, {"site": "Ca6", "mean": 2.48, "tensor": [[2.52, 0.03, -0.12], [0.02, 2.43, -0.11], [-0.13, -0.26, 2.5]]}, {"site": "Ca7", "mean": 2.47, "tensor": [[2.54, 0.11, -0.12], [0.01, 2.56, -0.16], [0.02, -0.17, 2.31]]}, {"site": "Nb", "mean": 5.27, "tensor": [[5.9, -0.07, 0.06], [0.03, 4.79, 0.2], [-0.02, -0.01, 5.12]]}, {"site": "Si1", "mean": 3.14, "tensor": [[3.03, -0.01, -0.23], [0.01, 2.89, 0.5], [-0.01, 0.08, 3.49]]}, {"site": "Si2", "mean": 3.02, "tensor": [[2.99, 0.1, 0.1], [0.1, 2.99, 0.04], [0.06, 0.17, 3.09]]}, {"site": "Si3", "mean": 3.1, "tensor": [[3.22, 0.04, 0.24], [0.25, 2.82, 0.44], [0.16, 0.28, 3.26]]}, {"site": "Si4", "mean": 3.02, "tensor": [[2.84, -0.12, -0.1], [-0.09, 3.12, 0.13], [-0.08, 0.14, 3.09]]}, {"site": "O1", "mean": -1.81, "tensor": [[-1.51, -0.05, 0.07], [-0.07, -2.22, -0.08], [0.03, -0.05, -1.7]]}, {"site": "O2", "mean": -2.15, "tensor": [[-2.75, 0.79, -0.46], [0.68, -1.92, 0.23], [-0.68, 0.43, -1.76]]}, {"site": "O3", "mean": -1.95, "tensor": [[-3.0, -0.06, 0.03], [-0.01, -1.46, -0.04], [0.03, -0.1, -1.38]]}, {"site": "O4", "mean": -1.94, "tensor": [[-3.06, -0.08, 0.12], [-0.16, -1.27, -0.26], [0.06, -0.22, -1.5]]}, {"site": "O5", "mean": -1.89, "tensor": [[-1.72, 0.21, 0.25], [0.13, -1.68, -0.14], [0.18, -0.16, -2.26]]}, {"site": "O6", "mean": -1.88, "tensor": [[-1.67, -0.2, -0.12], [-0.15, -2.38, -0.15], [-0.16, -0.17, -1.57]]}, {"site": "O7", "mean": -1.86, "tensor": [[-1.71, 0.11, 0.06], [0.1, -1.8, -0.19], [-0.01, -0.16, -2.07]]}, {"site": "O8", "mean": -1.9, "tensor": [[-1.8, -0.24, -0.31], [-0.17, -1.97, -0.3], [-0.18, -0.2, -1.95]]}, {"site": "O9", "mean": -1.9, "tensor": [[-1.8, 0.06, -0.04], [0.05, -2.28, -0.17], [-0.01, -0.23, -1.62]]}, {"site": "O10", "mean": -2.06, "tensor": [[-2.05, -0.87, -0.72], [-0.77, -2.01, -0.5], [-0.57, -0.47, -2.11]]}, {"site": "O11", "mean": -2.08, "tensor": [[-2.95, -0.73, 0.43], [-0.63, -1.68, 0.19], [0.6, 0.34, -1.62]]}, {"site": "O12", "mean": -2.04, "tensor": [[-1.32, 0.04, 0.02], [0.02, -1.78, -0.58], [0.06, -0.71, -3.02]]}, {"site": "O13", "mean": -1.85, "tensor": [[-1.64, -0.17, -0.29], [-0.14, -1.79, -0.27], [-0.22, -0.24, -2.12]]}, {"site": "O14", "mean": -1.9, "tensor": [[-1.72, 0.2, 0.11], [0.16, -2.48, -0.14], [0.16, -0.16, -1.5]]}, {"site": "O15", "mean": -2.0, "tensor": [[-1.4, 0.14, -0.17], [0.1, -1.77, -0.31], [-0.13, -0.25, -2.82]]}, {"site": "O16", "mean": -1.88, "tensor": [[-1.58, 0.15, 0.32], [0.13, -1.95, -0.2], [0.19, -0.14, -2.1]]}, {"site": "O17", "mean": -2.09, "tensor": [[-2.16, -0.87, 0.55], [-0.79, -2.12, 0.55], [0.46, 0.53, -2.0]]}, {"site": "F", "mean": -1.28, "tensor": [[-1.3, -0.02, 0.03], [-0.01, -1.21, -0.07], [0.03, 0.02, -1.33]]}]}, "structure": {"cell": {"a": 7.382, "b": 10.436, "c": 10.824, "beta": 109.7}, "sites": [["Ca", "2a", 0, 0.1197, 0], ["Ca", "2a", 0.1358, 0.3345, 0.7345], ["Ca", "2a", 0.2054, 0.1479, 0.3773], ["Ca", "2a", 0.3299, 0.3643, 0.152], ["Ca", "2a", 0.5132, 0.1294, 0.9783], ["Ca", "2a", 0.647, 0.3466, 0.7478], ["Ca", "2a", 0.7135, 0.1677, 0.3908], ["Nb", "2a", 0.8258, 0.3603, 0.1271], ["Si", "2a", 0.0321, 0.4321, 0.4495], ["Si", "2a", 0.3347, 0.0535, 0.6924], ["Si", "2a", 0.4492, 0.4458, 0.4323], ["Si", "2a", 0.8959, 0.0581, 0.7018], ["O", "2a", 0.0158, 0.2805, 0.4687], ["O", "2a", 0.0565, 0.2629, 0.1862], ["O", "2a", 0.1131, 0.0306, 0.6942], ["O", "2a", 0.2602, 0.4733, 0.4776], ["O", "2a", 0.3155, 0.002, 0.5481], ["O", "2a", 0.3912, 0.2021, 0.727], ["O", "2a", 0.4181, 0.4694, 0.8011], ["O", "2a", 0.4561, 0.0348, 0.3138], ["O", "2a", 0.4541, 0.2974, 0.3941], ["O", "2a", 0.6244, 0.4877, 0.5627], ["O", "2a", 0.6418, 0.271, 0.1788], ["O", "2a", 0.7518, 0.2797, 0.9635], ["O", "2a", 0.7622, 0.0058, 0.5608], ["O", "2a", 0.8745, 0.2091, 0.7253], ["O", "2a", 0.9067, 0.4871, 0.3052], ["O", "2a", 0.9031, 0.0236, 0.3302], ["O", "2a", 1.0053, 0.4953, 0.0756], ["F", "2a", 0.233, 0.2528, 0.9564]], "relaxed_in": "r²SCAN", "starting_structure": "a measured one from the Crystallography Open Database"}, "ground_state": {"method": "r²SCAN", "program": "dft", "energy_above_hull_meV_per_atom": 0, "magnetic_order": "none"}, "run_times": {"this_property": ["HSE06 single point (60 atoms, 4 k-points): 53 s on 16 vCPUs (Intel Xeon).", "HSE06 DFPT permittivity and Born charges with their ground state (60 atoms, 4 k-points, further k-points of its own for the field's response): 3.0 min on 32 vCPUs (Intel Xeon).", "Together these used 1.9 vCPU-hours."]}}